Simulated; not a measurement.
{"formula": "LiCrVO4", "space_group": "Imma", "property": "effective masses", "method": {"name": "r²SCAN+U without spin–orbit coupling or phonons, as the bare bands' conductivity masses, averaged over each edge's carriers at 300 K", "program": "The DFT code and BoltzTraP2 26.3.1"}, "notes": ["A carrier's mass is the harmonic mean over directions.", "The distance to the next band is the least at one k-point, among the states within 0.1 eV of the edge.", "The masses are averaged over magnetic domains.", "The moments are held in their order, which a real crystal may have lost at 300 K. Another order, even of nearly the same energy, can halve or double a heavy mass.", "These masses can depend strongly on the U, and with the same U two codes differed by a quarter in one of our tests. Real carriers in such a crystal may hop as small polarons, which are left out.", "The remaining notes are on the crystal's structure and ground state.", "In our tests on oxides, the gap in r²SCAN with a U missed measured ones by 0.5 eV on average, and was about as often too wide as too narrow.", "r²SCAN+U can choose the wrong magnetic order, or give one to a crystal that really has none."], "caution": "Some of these results are doubtful; see the notes after them.", "values": {"electron_mass_mₑ": 4.1, "electron_masses_by_direction_mₑ": {"along a": 3.0, "along c": 3.9, "along b": 7.5}, "electron_density_of_states_mass_mₑ": 3.7, "effective_density_of_conduction_states_at_300_K_per_cm3": 1.8e+20, "distance_to_the_next_conduction_band_of_its_spin_eV": 0.12, "hole_mass_mₑ": 7.7, "hole_masses_by_direction_mₑ": {"along b": 5.0, "along a": 8.1, "along c": 16}, "hole_density_of_states_mass_mₑ": 5.6, "effective_density_of_valence_states_at_300_K_per_cm3": 3.4e+20, "distance_to_the_next_valence_band_of_its_spin_eV": 0.01}, "structure": {"cell": {"a": 5.883, "b": 5.889, "c": 8.125}, "sites": [["Li", "4e", 0, 0.25, 0.6248], ["Cr", "4a", 0, 0, 0], ["V", "4c", 0.25, 0.25, 0.25], ["O", "8h", 0, 0.0271, 0.243], ["O", "8i", 0.2277, 0.25, 0.0186]], "relaxed_in": "r²SCAN+U (U = 1 eV on Cr and 1 eV on V)", "starting_structure": "a calculated one from the Materials Project"}, "ground_state": {"method": "r²SCAN+U", "program": "dft", "energy_above_hull_meV_per_atom": 23, "magnetic_order": "antiferromagnetic", "kind_of_order_is_decided_in_this_method": false}, "notes_on_the_results": {"notes": ["The gap of these bands, 1.03 eV, is well under HSE06's, 2.48, but HSE06 can overstate the gaps of such compounds, so either may be the nearer.", "The magnetic cell is twice as large as the crystal's primitive cell. That folds the bands, so the next band can be the same one, brought from another wavevector.", "The remaining notes are on the crystal's structure and ground state.", "The magnetic order is undecided, since the lowest states are too close to rank with confidence.", "In rougher runs, whose k-points may differ, another magnetic order lies only 2.8 meV per Cr or V atom above the one that is given, and has a gap in r²SCAN+U that is about 0.4 eV narrower."], "on_the_method": {"known_error": "We have no test on magnets or on bands as narrow as its electrons' and holes', whose masses depend strongly on the functional and the U, and whose real carriers often hop as small polarons."}}, "run_times": {"this_property": ["r²SCAN+U single point with band energies, 4 runs (28 atoms, 192 k-points, spin-polarised): from 1.8 min (bands at 99 k-points) to 6.5 min (bands at 320 k-points) on 16 vCPUs (Intel Xeon), summing to 19 min.", "BoltzTraP2, band interpolation and Boltzmann transport (28 atoms, 12 bands, 361 irreducible k-points): 7 s on 4 vCPUs (Intel Xeon).", "Together these used 5.1 vCPU-hours."]}}